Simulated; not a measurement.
{"formula": "Nd2CoMnO6", "space_group": "P2_1/c", "property": "relaxed structure and formation energy", "method": {"name": "r²SCAN+U (U = 2.3 eV on Co and 1.7 eV on Mn)", "program": "our DFT code", "known_error": "On oxides and halides with a U in our tests, it missed measured formation enthalpies by 0.03 eV per atom and volumes by 1% on average. Its competing phases and elements may have used any of our builds. Put on one zero, their energies agreed within 0.13 meV per atom in nine of ten, but about one magnetic run in fifty ended in another state."}, "notes": ["A learned potential took the relaxation's first steps, and DFT finished it. No distortion of lower symmetry was looked for, except any that an order of spins or orbitals brings, so the crystal may be unstable against one.", "The hull is built from a list of measured and predicted phases of these elements, in the same method. Most of those were relaxed by a learned potential and then loosely by DFT, which in a few left the potential's cell as it was.", "The energies of the metals with a U, and of O₂, F₂ and Cl₂, each have a shift that is fitted to measured formation enthalpies.", "A label such as O1 counts that element's sites, in the structure's order.", "The formation energy is relative to double hcp Nd, Co's fitted energy, Mn's fitted energy and O₂'s fitted energy.", "Our list of phases has no other structure of this formula, so none was compared.", "Nd is calculated as trivalent, with its 4f electrons held in the core, so their moment and levels are left out. Its PAW file is pslibrary's, regenerated with an added f projector that was set by agreement with VASP.", "Holding 4f in the core leaves false steps in formation energy from one lanthanide to the next. In our tests against measurement, and relative to La₂O₃, the sesquioxides in plain r²SCAN are bound too weakly by 0.4 eV for each Pr, 0.25 for Nd and 0.1 for Sm, and too strongly by up to 0.1 for Tb to Er and 0.2 for Tm. Gd's and Lu's, with 4f in the valence, are 0.15 and 0.2 too weak on that scale. The steps are smaller in alloys. The energy above the hull mostly cancels these steps. A frozen 4f shell overstates the lanthanides' contraction. In our r²SCAN tests against measured cells, insulators' volumes were typically 2% too large with Pr or Nd and 1 to 2% too small with Dy to Tm, against 0.5% too large with Y, La or Lu.", "In our tests on oxides, the gap in r²SCAN with a U missed measured ones by 0.5 eV on average, and was about as often too wide as too narrow.", "r²SCAN+U can choose the wrong magnetic order, or give one to a crystal that really has none."], "caution": "Some of these results are doubtful; see the notes after them.", "values": {"formation_energy_eV_per_atom": -2.804, "energy_above_hull_meV_per_atom": 0, "band_gap_eV": 1.7, "gap_is_direct": false, "least_direct_gap_eV": 2.1, "density_g_per_cm3": 7.13, "volume_Å3_per_atom": 11.6, "magnetic_order_without_4f_moments": "ferromagnetic", "kind_of_order_is_decided_in_this_method": true, "net_moment_without_4f_moments_μB_per_formula_unit": 6.0, "dimensions_of_bonding": 3, "is_polar": false, "nearest_neighbours_Å": {"Mn–O": 1.91, "Co–O": 2.05, "Nd–O": 2.37}, "neighbours": {"Nd": "8 O at 2.37 to 2.71 Å [1 more O at 3.12 Å]", "Co": "6 O (2 at 2.05 and 4 at 2.07 Å) [CoO₆ octahedron]", "Mn": "6 O (4 at 1.91 and 2 at 1.92 Å) [MnO₆ octahedron]", "O1": "1 Mn at 1.91 Å, 1 Co at 2.05 Å (Mn–O–Co 153°) and 2 Nd at 2.37 and 2.44 Å", "O2": "1 Mn at 1.91 Å, 1 Co at 2.07 Å (Mn–O–Co 154°) and 3 Nd (1 at 2.40, 1 at 2.57 and 1 at 2.71 Å)", "O3": "1 Mn at 1.92 Å, 1 Co at 2.07 Å (Mn–O–Co 153°) and 3 Nd (1 at 2.41, 1 at 2.56 and 1 at 2.71 Å)"}, "shortest_distances_of_other_pairs_Å": {"Nd–Co": 3.15, "Nd–Mn": 3.15, "Nd–Nd": 3.79, "Co–Mn": 3.85}, "lowest_mixture_of_other_formulas": [{"formula": "Nd8Mn7O24", "space_group": "P-1", "share_of_atoms": 0.433, "formation_energy_eV_per_atom": -2.955, "structure_is_by_analogy": true}, {"formula": "Co3O4", "space_group": "Fd-3m", "share_of_atoms": 0.233, "formation_energy_eV_per_atom": -1.309, "structure_is_from": "the Materials Project"}, {"formula": "Nd2O3", "space_group": "Ia-3", "share_of_atoms": 0.222, "formation_energy_eV_per_atom": -3.705, "structure_is_from": "the Materials Project"}, {"formula": "NdMnO3", "space_group": "Pnma", "share_of_atoms": 0.111, "formation_energy_eV_per_atom": -2.971, "structure_is_from": "the Materials Project"}], "energy_above_that_mixture_meV_per_atom": -65}, "structure": {"cell": {"a": 5.423, "b": 5.555, "c": 9.41, "beta": 125.07}, "sites": [["Nd", "4e", 0.2616, 0.0514, 0.7498], ["Co", "2a", 0, 0, 0], ["Mn", "2d", 0.5, 0, 0.5], ["O", "4e", 0.1773, 0.0195, 0.2594], ["O", "4e", 0.2617, 0.7007, 0.0423], ["O", "4e", 0.3471, 0.2198, 0.0451]], "relaxed_in": "r²SCAN+U (U = 2.3 eV on Co and 1.7 eV on Mn)", "before_relaxation": {"source": "a calculated one from the Materials Project", "space_group": "P2_1/c", "cell": {"a": 5.452, "b": 5.636, "c": 9.485, "beta": 125.08}, "sites": [["Nd", "4e", 0.2634, 0.0568, 0.7498], ["Co", "2a", 0, 0, 0], ["Mn", "2d", 0.5, 0, 0.5], ["O", "4e", 0.1708, 0.0221, 0.2572], ["O", "4e", 0.2584, 0.6988, 0.0446], ["O", "4e", 0.3501, 0.2149, 0.0468]]}}, "notes_on_the_results": {"notes": ["Through its 8 O, Nd shares faces with 1 Co and 1 Mn, edges with 4 Nd, 2 Co and 2 Mn, and corners with 6 Nd, 1 Co and 1 Mn. Through its 6 O, Co shares faces with 2 Nd, edges with 4 Nd, and corners with 2 Nd and 6 Mn. Through its 6 O, Mn shares faces with 2 Nd, edges with 4 Nd, and corners with 2 Nd and 6 Co.", "The relaxed crystal is itself among the listed phases, one from the Materials Project, and the Materials Project or the COD lists a sample in its space group.", "Occupations of the d shells' natural orbitals, out of 1 for each spin, with U = 2.3 eV on Co and 1.7 eV on Mn: Co, majority 1.00 × 2, 0.99, 0.97 × 2 and minority 0.99, 0.98, 0.14, 0.13, 0.05; Mn, majority 1.00 × 2, 0.99, 0.53 × 2 and minority 0.30, 0.29, 0.13, 0.12, 0.11.", "The electrons with a U may settle in several states, and this is the lowest that a search found in this cell.", "The band gap is indirect, from the zone-boundary point k = (0.5, 0, 0) to the zone-boundary point k = (0.5, 0.5, −0.5). Both edges of the gap belong to the majority spin. The least direct gap within one spin lies at the zone-boundary point k = (0, 0.5, 0.5). Here k is in the reciprocal axes of the conventional cell."]}, "run_times": {"relaxation_and_ground_state": ["The learned potential PET-OMat, first guess at the structure, which DFT may not use (20 atoms): 8 s on 4 vCPUs (AMD EPYC).", "Our DFT code, r²SCAN+U single point, 12 runs (20 atoms): from 11 s (24 k-points, spin-polarised, light settings) to 35 s (36 k-points, spin-polarised) on 4 vCPUs (AMD EPYC), summing to 4.7 min.", "Our DFT code, r²SCAN+U single point, 21 runs (spin-polarised): from 9 s (20 atoms, 36 k-points, light settings) to 2.5 min (40 atoms, 100 k-points) on 16 vCPUs (AMD EPYC), summing to 12 min.", "Our DFT code, r²SCAN+U search for the lowest filling of the orbitals, 2 runs (20 atoms, 12 k-points, spin-polarised, light settings): 20 s to 2.0 min each on 4 vCPUs (AMD EPYC).", "Our DFT code, r²SCAN+U relaxation, 3 runs (spin-polarised, 5 steps): from 18 s (20 atoms, 36 k-points) to 46 s (40 atoms, 18 k-points) on 16 vCPUs (AMD EPYC), summing to 91 s.", "Our DFT code, r²SCAN+U single point with band energies, 3 runs (20 atoms, 200 k-points, spin-polarised): from 26 s (bands at 80 k-points) to 53 s (bands at 97 k-points) on 16 vCPUs (AMD EPYC), summing to 1.8 min.", "Together these used 4.6 vCPU-hours."]}}